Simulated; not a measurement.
{"formula": "Y2Te3", "space_group": "R-3m", "property": "point defect", "of": {"defect": "interstitial Y"}, "method": {"name": "r²SCAN+rVV10 supercell at one k-point, searched from several starting structures in PBEsol, corrected for its size, and set against HSE06's band edges", "program": "VASP 6.6.1, with our DFT code for the band edges and the permittivity, and pydefect 0.10.1 for the correction"}, "notes": ["Charges from +3 to +1 were calculated, in a supercell of 50 atoms whose images lie 11.5 Å apart. There, at one mean-value k-point, away from Γ, VASP relaxed ten defect structures with PBEsol, and then, with r²SCAN+rVV10, the best at each charge that the defect held. A relaxation stops, often at its first step in the second functional, once it is predicted to gain under 4 meV more in the first or 8 meV in the second, and that gain is counted. One that runs out of steps may have up to 50 meV left. The size correction (after Kumagai and Oba) uses a static permittivity of 7.7 to 17.2 by axis.", "The remaining notes are on the crystal's structure and ground state.", "The gap in r²SCAN+rVV10 is typically 20 to 30% too narrow, by our tests.", "With spin–orbit coupling a gap in r²SCAN+rVV10 is usually too narrow, so it needn't be nearer the real one than the gap without."], "caution": "Some of these results are doubtful; see the notes after them.", "values": {"host_band_gap_eV": 1.51, "stable_charges": [3, 2, 1, 0], "further_charges_may_be_stable": true, "transition_levels": [{"charges": "+3/+2", "above_valence_band_eV": 0.61, "below_conduction_band_eV": 0.9}, {"charges": "+2/+1", "above_valence_band_eV": 0.99, "below_conduction_band_eV": 0.52}, {"charges": "+1/0", "above_valence_band_eV": null, "below_conduction_band_eV": null}], "formation_energy_with_fermi_level_at_valence_band_top_eV": {"+3": -1.66, "+2": -1.05, "+1": -0.06, "0": null}, "formation_energy_with_fermi_level_in_mid_gap_eV": 0.46, "growth_for_these_energies": {"favours_the_defect": "most", "chemical_potentials_from_elements_at_0_K_eV": {"Y": -3.1}, "in_equilibrium_with": ["solid Y₃Te₄ (structure by analogy)"]}, "opposite_growth": {"chemical_potentials_from_elements_at_0_K_eV": {"Y": -3.55}, "in_equilibrium_with": ["solid YTe₂ from Alexandria"], "adds_to_formation_energy_eV": 0.45}, "unpaired_electrons": {"+3": 0, "+2": 1, "+1": 0}, "capture_of_a_carrier": {"charge_before": 3, "captures": "electron", "zero_phonon_line_eV": 0.9, "relaxation_energy_eV": 0.12, "mean_phonon_energy_meV": null, "huang_rhys_factor": null, "classical_barrier_to_nonradiative_capture_eV": null, "emission_peak_if_radiative_eV": 0.78, "emission_width_at_300_K_eV": 0.19}}, "structure": {"cell": {"a": 4.365, "c": 31.413}, "sites": [["Y", "6c", 0, 0, 0.3969], ["Te", "3a", 0, 0, 0], ["Te", "6c", 0, 0, 0.2196]], "relaxed_in": "r²SCAN+rVV10", "starting_structure": "a calculated one from the Alexandria database"}, "ground_state": {"method": "r²SCAN+rVV10", "program": "our DFT code", "energy_above_hull_meV_per_atom": 74, "magnetic_order": "none"}, "notes_on_the_results": {"notes": ["Aligned by the mean electrostatic potential, HSE06's valence-band top lies 0.20 eV below r²SCAN+rVV10's, and its conduction-band bottom 0.10 eV above r²SCAN+rVV10's, whose gap is 1.22 eV with the supercell's settings. These values leave out spin–orbit coupling, which narrows the ground state's gap by 0.21 eV. Unless it is said below, a deep level stays put while those edges move, so its depth changes by that edge's shift.", "The level (+1/0) isn't settled: at a charge of 0, its electron might trap itself in so polar a crystal, and no distortion that would trap it was calculated. It isn't known whether the defect can turn negative.", "At a charge of +3, it has 6 Te at 3.05 Å and 2 Y at 3.59 Å. At a charge of +2, with one unpaired electron and 69% of the atoms' spin on three Y, it has 6 Te at 3.06 Å and 2 Y at 3.50 Å. At a charge of +1, it has 6 Te at 3.04 to 3.08 Å and 2 Y at 3.50 Å.", "From its element at 0 K, whatever else that would form, it costs 3.10 eV less.", "At a charge of +3 the defect can capture an electron from the conduction-band bottom, which frees 0.90 eV. The atoms then move, by 2.1 amu^½ Å in mass-weighted distance, and give 0.12 eV to phonons, so the emission peaks at 0.78 eV. Of that relaxation, 0.06 eV is the correction for the cell's size, mostly for the ions' polarisation beyond it. The motion and its forces are only those within the cell. They relax too little within the cell for the phonons' energy to be told from noise, but by a classical estimate the band is 0.19 eV wide at half its height at 300 K. As it came, that energy is 16 meV, for a Huang–Rhys factor of 7.3, which is only for information. The two states' parabolas cross 1.3 eV up, which is the classical barrier to capture without light. Any error in HSE06's gap passes into these energies. With so little relaxation the barrier can't be told from noise either. In our tests in GaN, this method's emission peaks were 0.15 to 0.9 eV too low.", "These further numbers aren't settled. With a calculated band mass of 0.46 free-electron masses, a hydrogen-like model would bind the electron at a charge of 0 by roughly 0.036 eV.", "These numbers aren't settled, and are only for information. With the Fermi level at the valence-band top, the formation energy came out at 1.42 eV or less at a charge of 0. A bound isn't a run's energy, but that of the next charge with a weakly bound carrier added.", "With the Fermi level less than 0.55 eV above the valence-band top its energy is below zero, so it would form until it had pushed the Fermi level back.", "Each charge's spin was chosen at a k-point that splits degenerate levels, and in PBEsol unless another came close there, so a higher one may be the true one. Only its likeliest places were calculated, so a lower one may have been missed. Only the nearest neighbours are listed, so longer bonds may be left out. Where Y has a partly filled d shell, its levels are less sure, since r²SCAN misplaces such a shell.", "The remaining notes are on the crystal's structure and ground state.", "The crystal lies 74 meV per atom above another structure of this formula, one from the Materials Project in space group Fddd."], "on_the_method": {"known_error": "This sort of defect wasn't checked systematically, but donors' levels deeper than 0.1 eV were 0.4 eV from measured ones on average, and anion vacancies' 0.6 eV; formation energies were 0.5 eV off for Schottky and Frenkel pairs, nearly all in halides, and a like calculation of neutral oxygen vacancies was 0.8 eV off."}}, "run_times": {"this_property": ["Our DFT code, r²SCAN single point, 2 runs (5 atoms): 5 s (64 k-points) and 9 s (338 k-points) on 4 vCPUs (Intel Xeon).", "Our DFT code, r²SCAN single point with band energies, 4 runs (5 atoms): from 7 s (64 k-points, bands at 19 k-points) to 9 s (64 k-points, bands at 49 k-points) on 4 vCPUs (Intel Xeon), summing to 31 s.", "Our DFT code, HSE06 single point with band energies (5 atoms, 100 k-points, bands at 4 k-points): 80 s on 16 vCPUs (Intel Xeon).", "Our DFT code, r²SCAN DFPT Γ-point phonons, permittivity and Born charges with their ground state (5 atoms, 100 k-points, 500-point k-mesh for the density and further k-points of its own for the field's response): 71 s on 16 vCPUs (Intel Xeon).", "pydefect, finite-size charge corrections, 15 runs: 2 to 5 s each on 4 vCPUs (AMD EPYC), summing to 36 s.", "Its runs, timed or not, include those on the perfect crystal, and any on an element, but not those behind its hull of competing phases."]}}